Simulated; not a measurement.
{"formula": "WNi12Zn3", "space_group": "P4/mmm", "property": "relaxed structure and formation energy", "method": {"name": "r²SCAN", "program": "dft", "known_error": "On magnetic metals in our tests, it missed measured formation enthalpies by 0.08 eV per atom and volumes by 2% on average. Its competing phases and elements may have used any of our builds. Put on one zero, their energies agreed within 0.13 meV per atom in nine of ten, but about one magnetic run in fifty ended in another state."}, "notes": ["A learned potential took the relaxation's first steps, and DFT finished it. No distortion of lower symmetry was looked for, except any that an order of spins or orbitals brings, so the crystal may be unstable against one.", "The values with spin–orbit coupling rest on a further run, with no atom moved and the spins started along c. All the others leave it out.", "The hull is built from a list of measured and predicted phases of these elements, in the same method. Most of those were relaxed by a learned potential and then loosely by DFT, which in a few left the potential's cell as it was.", "In our tests the cohesive energies of 22 transition metals missed by 0.4 eV per atom on average, and a compound carries its elements' errors in proportion.", "The states at the Fermi level are averaged over about 0.1 eV.", "A label such as Ni1 counts that element's sites, in the structure's order.", "The formation energy is relative to bcc W, ferromagnetic fcc Ni and hcp Zn.", "Our list of phases has no other structure of this formula, so none was compared.", "r²SCAN can give a metal moments that are too large, or that the real one lacks, and can choose the wrong order."], "caution": "Some of these results are doubtful; see the notes after them.", "values": {"formation_energy_eV_per_atom": -0.113, "energy_above_hull_meV_per_atom": 13, "cohesive_energy_eV_per_atom": 4.38, "band_gap_eV": 0.0, "states_at_fermi_level_per_eV_per_atom": 0.59, "unenhanced_sommerfeld_coefficient_mJ_per_K2_per_mol_of_atoms": 1.38, "density_g_per_cm3": 10.09, "volume_Å3_per_atom": 11.15, "magnetic_order": "antiferromagnetic", "kind_of_order_is_decided_in_this_method": false, "net_moment_μB_per_formula_unit": 0.0, "formation_energy_with_spin_orbit_eV_per_atom": -0.112, "band_gap_with_spin_orbit_eV": 0.0, "states_at_fermi_level_with_spin_orbit_per_eV_per_atom": 0.59, "dimensions_of_bonding": 3, "is_polar": false, "nearest_neighbours_Å": {"Ni–Zn": 2.48, "Ni–Ni": 2.5, "W–Ni": 2.51}, "neighbours": {"W": "12 Ni at 2.51 Å [cuboctahedron]", "Ni1": "8 Ni at 2.51 Å and 4 W at 2.51 Å [cuboctahedron]", "Ni2 and Ni3": "8 Ni at 2.50 to 2.51 Å and 4 Zn at 2.51 Å [cuboctahedron]", "Ni4": "2 W at 2.51 Å, 8 Ni at 2.51 Å and 2 Zn at 2.54 Å [cuboctahedron]", "Ni5": "4 Zn (2 at 2.48 and 2 at 2.50 Å) and 8 Ni (4 at 2.50 and 4 at 2.51 Å) [cuboctahedron]", "Zn1 and Zn2": "12 Ni at 2.48 to 2.54 Å [cuboctahedron]"}, "shortest_distances_of_other_pairs_Å": {"Zn–Zn": 3.48, "W–W": 3.56, "W–Zn": 3.57}, "lowest_mixture_of_other_formulas": [{"formula": "WNi6Zn", "space_group": "P4/mmm", "share_of_atoms": 0.5, "formation_energy_eV_per_atom": -0.126, "structure_is_from": "OQMD"}, {"formula": "NiZn", "space_group": "P4/mmm", "share_of_atoms": 0.25, "formation_energy_eV_per_atom": -0.254, "structure_is_from": "the Materials Project"}, {"formula": "Ni", "share_of_atoms": 0.25}], "energy_above_that_mixture_meV_per_atom": 13}, "structure": {"cell": {"a": 3.556, "c": 14.113}, "sites": [["W", "1a", 0, 0, 0], ["Ni", "1c", 0.5, 0.5, 0], ["Ni", "1d", 0.5, 0.5, 0.5], ["Ni", "2h", 0.5, 0.5, 0.2511], ["Ni", "4i", 0, 0.5, 0.1251], ["Ni", "4i", 0, 0.5, 0.3758], ["Zn", "1b", 0, 0, 0.5], ["Zn", "2g", 0, 0, 0.2533]], "relaxed_in": "r²SCAN", "before_relaxation": {"source": "a calculated one from the Alexandria database", "space_group": "P4/mmm", "cell": {"a": 3.595, "c": 14.34}, "sites": [["W", "1a", 0, 0, 0], ["Ni", "1c", 0.5, 0.5, 0], ["Ni", "1d", 0.5, 0.5, 0.5], ["Ni", "2h", 0.5, 0.5, 0.2509], ["Ni", "4i", 0, 0.5, 0.1244], ["Ni", "4i", 0, 0.5, 0.3757], ["Zn", "1b", 0, 0, 0.5], ["Zn", "2g", 0, 0, 0.2529]]}}, "notes_on_the_results": {"notes": ["The relaxed crystal is itself among the listed phases, one from Alexandria.", "The magnetic order is undecided, since the lowest states are too close to rank with confidence."]}, "run_times": {"relaxation_and_ground_state": ["The learned potential PET-OMat, first guess at the structure, which DFT may not use (16 atoms): 10 s on 4 vCPUs (AMD EPYC).", "r²SCAN single point, 16 runs (16 atoms): from 9 s (196 k-points, light settings) to 63 s (196 k-points, spin-polarised, light settings) on 4 vCPUs, summing to 7.3 min.", "r²SCAN single point, 21 runs (spin-polarised): from 10 s (16 atoms, 196 k-points, light settings) to 2.0 min (32 atoms, 128 k-points, light settings) on 16 vCPUs, summing to 13 min.", "r²SCAN relaxation (16 atoms, 256 k-points, spin-polarised, 6 steps): 23 s on 16 vCPUs (AMD EPYC).", "r²SCAN single point, 8 runs (32 atoms, 100 k-points, spin-polarised, light settings): 80 s to 9.5 min each on 16 vCPUs, summing to 33 min.", "r²SCAN single point with band energies (32 atoms, 676 k-points, bands at 96 k-points, spin-polarised): 2.7 min on 16 vCPUs (AMD EPYC).", "r²SCAN single point with density of states (32 atoms, 64 k-points, 512-point k-mesh for the density of states, spin-polarised): 91 s on 16 vCPUs (Intel Xeon).", "r²SCAN+SOC single point with density of states (32 atoms, 64 k-points, 512-point k-mesh for the density of states): 4.5 min on 16 vCPUs (AMD EPYC).", "Together these used 15 vCPU-hours."]}}